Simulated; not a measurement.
{"material": "amorphous Ga₀.₆Hf₀.₄O₁.₂₄N₀.₃₁ on GaN", "family": "amorphous insulators on GaN and silicon carbide", "design": {"channel": "GaN", "host": "Ga", "guest": "Hf", "share": 0.4, "nitrogen": 0.2}, "what": "one periodic stack of amorphous Ga₀.₆Hf₀.₄O₁.₂₄N₀.₃₁ and GaN(0001), with two interfaces", "formula": "Ga148Hf19H18N136O65", "method": "Quenched from the melt with the learned potential PET-MAD, and partly relaxed in r²SCAN with the channel's inner planes held. The barriers use this stack's line-up, HSE06 edges for the channel, and dielectric-dependent PBE0 edges for the vibrating glass. The channel is two mirrored halves, whose backs are capped with hydrogen and face each other across a gap.", "check_against_measurements": {"summary": "Barriers for holes were compared with 18 photoemission values from three groups, mostly of simple oxides on GaN. A change of insulator within one group's values was 0.63 eV off, against 1.03 eV for predicting no change, but among the metal oxides alone it was hardly better than predicting no change. Barriers for electrons failed the same check (1.6 eV off, no better than no change), and oxynitrides, the interface's own dipole and the other properties are unchecked.", "properties": {"barrier for holes": {"bar": "missed, with an error in a change of 0.63 eV, where 0.5 was allowed and predicting no change gives 1.03", "least_change_taken_as_resolved": "0.65 eV"}}, "failed": {"barrier for electrons": "an error in a change of 1.63 eV, against a bar of 0.50 and 1.60 for predicting no change"}}, "known_limit": "Against 12 measured cases on GaN and SiC, ten of this method's conduction edges were within about 0.8 eV, as often high as low. MgO's was about 3 eV too low, and that of an oxide of Al and Ti 1.5 eV too high. So a change in the barrier for electrons between insulators was no better than predicting none.", "caveats": ["By our own rule, a cell is partly crystallised if its cations' strongest Bragg peak is over half a perfect crystal's. Glassy ones have 0.15 to 0.4 of it, and some lie between.", "The hybrid's gaps of these glasses can miss those of real films by about 2 eV either way. Silica's is 9.9 eV against a measured 8.9 (Afanas'ev and Stesmans, 2000), and MgO's barriers on GaN are 2.3 eV for holes and 0.1 for electrons, against a measured 1.2 and 2.8 (Supardan and colleagues, 2019)."], "against_photoemission": "This very pair wasn't compared. In the check's Ga₂O₃ on GaN, the insulator's conduction edge over the channel's valence edge is 0.38 eV below one group's measured value, and the barrier for holes is within 0.1 eV of one group's measured value. Nitrogen moves the valence edge, and this design may miss by another amount.", "quench_ps": 13.8, "partly_crystallised": false, "strongest_bragg_peak_of_the_cations": 0.259, "barriers_ev": {"electrons": 0.907, "holes": 0.577}, "r2scan_gap_at_one_k_point_ev": 1.918, "largest_force_left_ev_angstrom": 0.067, "structure_from_learned_potential": {"lattice_angstrom": [[9.567, 5.524, 0.0], [-9.567, 5.524, 0.0], [0.0, 0.0, 46.474]], "sites_fractional": [["Ga", 0.0026, 0.5018, 0.6028], ["Ga", 0.1743, 0.8403, 0.6017], ["Ga", 0.0056, 0.0074, 0.6067], ["Ga", 0.1717, 0.3448, 0.6054], ["Ga", 0.342, 0.6751, 0.6003], ["Ga", 0.3372, 0.1684, 0.6053], ["Ga", 0.4955, 0.499, 0.6044], ["Ga", 0.671, 0.8393, 0.6016], ["Ga", 0.5071, 0.0031, 0.6044], ["Ga", 0.6655, 0.3365, 0.6022], ["Ga", 0.8375, 0.6694, 0.6022], ["Ga", 0.837, 0.17, 0.6014], ["N", 0.1692, 0.6699, 0.5896], ["N", 0.3408, 0.0057, 0.59], ["N", 0.171, 0.1737, 0.5928], ["N", 0.3349, 0.5033, 0.5888], ["N", 0.5085, 0.8432, 0.5877], ["N", 0.4987, 0.335, 0.5896], ["N", 0.6668, 0.6662, 0.591], ["N", 0.8422, 0.0056, 0.5894], ["N", 0.6693, 0.1706, 0.5894], ["N", 0.8352, 0.5021, 0.5897], ["N", 0.0048, 0.8405, 0.5903], ["N", 0.0042, 0.3376, 0.5893], ["Ga", 0.1667, 0.6668, 0.5474], ["Ga", 0.3351, 0.0015, 0.5479], ["Ga", 0.1671, 0.1676, 0.5492], ["Ga", 0.3333, 0.4994, 0.5475], ["Ga", 0.5014, 0.8354, 0.5467], ["Ga", 0.4992, 0.3333, 0.5479], ["Ga", 0.6658, 0.6658, 0.5481], ["Ga", 0.8354, 0.0009, 0.5476], ["Ga", 0.6664, 0.1665, 0.5476], ["Ga", 0.8335, 0.4999, 0.5475], ["Ga", 0.0007, 0.8352, 0.548], ["Ga", 0.0012, 0.3341, 0.5476], ["N", 0.0, 0.5, 0.5341], ["N", 0.1667, 0.8333, 0.5341], ["N", 0.0, 0.0, 0.5341], ["N", 0.1667, 0.3333, 0.5341], ["N", 0.3333, 0.6667, 0.5341], ["N", 0.3333, 0.1667, 0.5341], ["N", 0.5, 0.5, 0.5341], ["N", 0.6667, 0.8333, 0.5341], ["N", 0.5, 0.0, 0.5341], ["N", 0.6667, 0.3333, 0.5341], ["N", 0.8333, 0.6667, 0.5341], ["N", 0.8333, 0.1667, 0.5341], ["Ga", 0.0, 0.5, 0.492], ["Ga", 0.1667, 0.8333, 0.492], ["Ga", 0.0, 0.0, 0.492], ["Ga", 0.1667, 0.3333, 0.492], ["Ga", 0.3333, 0.6667, 0.492], ["Ga", 0.3333, 0.1667, 0.492], ["Ga", 0.5, 0.5, 0.492], ["Ga", 0.6667, 0.8333, 0.492], ["Ga", 0.5, 0.0, 0.492], ["Ga", 0.6667, 0.3333, 0.492], ["Ga", 0.8333, 0.6667, 0.492], ["Ga", 0.8333, 0.1667, 0.492], ["N", 0.1667, 0.6667, 0.4782], ["N", 0.3333, 1.0, 0.4782], ["N", 0.1667, 0.1667, 0.4782], ["N", 0.3333, 0.5, 0.4782], ["N", 0.5, 0.8333, 0.4782], ["N", 0.5, 0.3333, 0.4782], ["N", 0.6667, 0.6667, 0.4782], ["N", 0.8333, 1.0, 0.4782], ["N", 0.6667, 0.1667, 0.4782], ["N", 0.8333, 0.5, 0.4782], ["N", 0.0, 0.8333, 0.4782], ["N", 1.0, 0.3333, 0.4782], ["Ga", 0.1667, 0.6667, 0.4361], ["Ga", 0.3333, 1.0, 0.4361], ["Ga", 0.1667, 0.1667, 0.4361], ["Ga", 0.3333, 0.5, 0.4361], ["Ga", 0.5, 0.8333, 0.4361], ["Ga", 0.5, 0.3333, 0.4361], ["Ga", 0.6667, 0.6667, 0.4361], ["Ga", 0.8333, 1.0, 0.4361], ["Ga", 0.6667, 0.1667, 0.4361], ["Ga", 0.8333, 0.5, 0.4361], ["Ga", 0.0, 0.8333, 0.4361], ["Ga", 1.0, 0.3333, 0.4361], ["N", 0.0, 0.5, 0.4223], ["N", 0.1667, 0.8333, 0.4223], ["N", 0.0, 0.0, 0.4223], ["N", 0.1667, 0.3333, 0.4223], ["N", 0.3333, 0.6667, 0.4223], ["N", 0.3333, 0.1667, 0.4223], ["N", 0.5, 0.5, 0.4223], ["N", 0.6667, 0.8333, 0.4223], ["N", 0.5, 0.0, 0.4223], ["N", 0.6667, 0.3333, 0.4223], ["N", 0.8333, 0.6667, 0.4223], ["N", 0.8333, 0.1667, 0.4223], ["Ga", 0.0, 0.5, 0.3802], ["Ga", 0.1667, 0.8333, 0.3802], ["Ga", 0.0, 0.0, 0.3802], ["Ga", 0.1667, 0.3333, 0.3802], ["Ga", 0.3333, 0.6667, 0.3802], ["Ga", 0.3333, 0.1667, 0.3802], ["Ga", 0.5, 0.5, 0.3802], ["Ga", 0.6667, 0.8333, 0.3802], ["Ga", 0.5, 0.0, 0.3802], ["Ga", 0.6667, 0.3333, 0.3802], ["Ga", 0.8333, 0.6667, 0.3802], ["Ga", 0.8333, 0.1667, 0.3802], ["N", 0.1667, 0.6667, 0.3664], ["N", 0.3333, 1.0, 0.3664], ["N", 0.1667, 0.1667, 0.3664], ["N", 0.3333, 0.5, 0.3664], ["N", 0.5, 0.8333, 0.3664], ["N", 0.5, 0.3333, 0.3664], ["N", 0.6667, 0.6667, 0.3664], ["N", 0.8333, 1.0, 0.3664], ["N", 0.6667, 0.1667, 0.3664], ["N", 0.8333, 0.5, 0.3664], ["N", 0.0, 0.8333, 0.3664], ["N", 1.0, 0.3333, 0.3664], ["H", 0.3333, 1.0, 0.3445], ["H", 0.1667, 0.1667, 0.3445], ["H", 0.3333, 0.5, 0.3445], ["H", 0.5, 0.8333, 0.3445], ["H", 0.6667, 0.6667, 0.3445], ["H", 0.6667, 0.1667, 0.3445], ["H", 0.8333, 0.5, 0.3445], ["H", 0.0, 0.8333, 0.3445], ["H", 1.0, 0.3333, 0.3445], ["Ga", 0.9995, 0.5001, 0.9979], ["Ga", 0.1641, 0.8289, 0.998], ["Ga", 0.9997, 0.9969, 0.0035], ["Ga", 0.169, 0.332, 0.0], ["Ga", 0.3297, 0.6639, 0.9984], ["Ga", 0.3349, 0.1656, 0.0027], ["Ga", 0.4964, 0.4968, 0.0006], ["Ga", 0.6616, 0.828, 0.9983], ["Ga", 0.4954, 0.9952, 0.0025], ["Ga", 0.6665, 0.3365, 0.0004], ["Ga", 0.8306, 0.6665, 0.9966], ["Ga", 0.8358, 0.164, 0.0027], ["N", 0.1652, 0.6653, 0.0133], ["N", 0.3289, 0.9954, 0.0145], ["N", 0.1667, 0.1669, 0.0151], ["N", 0.3312, 0.499, 0.0137], ["N", 0.4979, 0.829, 0.0137], ["N", 0.4991, 0.3335, 0.015], ["N", 0.6646, 0.6639, 0.0131], ["N", 0.8286, 0.9934, 0.0141], ["N", 0.6665, 0.1651, 0.0135], ["N", 0.8354, 0.503, 0.0131], ["N", 0.998, 0.8279, 0.0135], ["N", 0.0021, 0.3342, 0.0131], ["Ga", 0.1667, 0.6667, 0.0551], ["Ga", 0.3318, 0.9985, 0.0562], ["Ga", 0.167, 0.1676, 0.0566], ["Ga", 0.3333, 0.5004, 0.0557], ["Ga", 0.4998, 0.8318, 0.0557], ["Ga", 0.5004, 0.334, 0.0564], ["Ga", 0.6673, 0.6665, 0.0552], ["Ga", 0.8318, 0.9982, 0.0562], ["Ga", 0.6665, 0.167, 0.056], ["Ga", 0.8345, 0.5014, 0.055], ["Ga", 0.9997, 0.8309, 0.0555], ["Ga", 0.0012, 0.335, 0.0556], ["N", 0.0, 0.5, 0.0697], ["N", 0.1667, 0.8333, 0.0697], ["N", 0.0, 0.0, 0.0697], ["N", 0.1667, 0.3333, 0.0697], ["N", 0.3333, 0.6667, 0.0697], ["N", 0.3333, 0.1667, 0.0697], ["N", 0.5, 0.5, 0.0697], ["N", 0.6667, 0.8333, 0.0697], ["N", 0.5, 0.0, 0.0697], ["N", 0.6667, 0.3333, 0.0697], ["N", 0.8333, 0.6667, 0.0697], ["N", 0.8333, 0.1667, 0.0697], ["Ga", 0.0, 0.5, 0.1118], ["Ga", 0.1667, 0.8333, 0.1118], ["Ga", 0.0, 0.0, 0.1118], ["Ga", 0.1667, 0.3333, 0.1118], ["Ga", 0.3333, 0.6667, 0.1118], ["Ga", 0.3333, 0.1667, 0.1118], ["Ga", 0.5, 0.5, 0.1118], ["Ga", 0.6667, 0.8333, 0.1118], ["Ga", 0.5, 0.0, 0.1118], ["Ga", 0.6667, 0.3333, 0.1118], ["Ga", 0.8333, 0.6667, 0.1118], ["Ga", 0.8333, 0.1667, 0.1118], ["N", 0.1667, 0.6667, 0.1255], ["N", 0.3333, 1.0, 0.1255], ["N", 0.1667, 0.1667, 0.1255], ["N", 0.3333, 0.5, 0.1255], ["N", 0.5, 0.8333, 0.1255], ["N", 0.5, 0.3333, 0.1255], ["N", 0.6667, 0.6667, 0.1255], ["N", 0.8333, 1.0, 0.1255], ["N", 0.6667, 0.1667, 0.1255], ["N", 0.8333, 0.5, 0.1255], ["N", 0.0, 0.8333, 0.1255], ["N", 1.0, 0.3333, 0.1255], ["Ga", 0.1667, 0.6667, 0.1677], ["Ga", 0.3333, 1.0, 0.1677], ["Ga", 0.1667, 0.1667, 0.1677], ["Ga", 0.3333, 0.5, 0.1677], ["Ga", 0.5, 0.8333, 0.1677], ["Ga", 0.5, 0.3333, 0.1677], ["Ga", 0.6667, 0.6667, 0.1677], ["Ga", 0.8333, 1.0, 0.1677], ["Ga", 0.6667, 0.1667, 0.1677], ["Ga", 0.8333, 0.5, 0.1677], ["Ga", 0.0, 0.8333, 0.1677], ["Ga", 1.0, 0.3333, 0.1677], ["N", 0.0, 0.5, 0.1814], ["N", 0.1667, 0.8333, 0.1814], ["N", 0.0, 0.0, 0.1814], ["N", 0.1667, 0.3333, 0.1814], ["N", 0.3333, 0.6667, 0.1814], ["N", 0.3333, 0.1667, 0.1814], ["N", 0.5, 0.5, 0.1814], ["N", 0.6667, 0.8333, 0.1814], ["N", 0.5, 0.0, 0.1814], ["N", 0.6667, 0.3333, 0.1814], ["N", 0.8333, 0.6667, 0.1814], ["N", 0.8333, 0.1667, 0.1814], ["Ga", 0.0, 0.5, 0.2235], ["Ga", 0.1667, 0.8333, 0.2235], ["Ga", 0.0, 0.0, 0.2235], ["Ga", 0.1667, 0.3333, 0.2235], ["Ga", 0.3333, 0.6667, 0.2235], ["Ga", 0.3333, 0.1667, 0.2235], ["Ga", 0.5, 0.5, 0.2235], ["Ga", 0.6667, 0.8333, 0.2235], ["Ga", 0.5, 0.0, 0.2235], ["Ga", 0.6667, 0.3333, 0.2235], ["Ga", 0.8333, 0.6667, 0.2235], ["Ga", 0.8333, 0.1667, 0.2235], ["N", 0.1667, 0.6667, 0.2373], ["N", 0.3333, 1.0, 0.2373], ["N", 0.1667, 0.1667, 0.2373], ["N", 0.3333, 0.5, 0.2373], ["N", 0.5, 0.8333, 0.2373], ["N", 0.5, 0.3333, 0.2373], ["N", 0.6667, 0.6667, 0.2373], ["N", 0.8333, 1.0, 0.2373], ["N", 0.6667, 0.1667, 0.2373], ["N", 0.8333, 0.5, 0.2373], ["N", 0.0, 0.8333, 0.2373], ["N", 1.0, 0.3333, 0.2373], ["H", 0.3333, 1.0, 0.2593], ["H", 0.1667, 0.1667, 0.2593], ["H", 0.3333, 0.5, 0.2593], ["H", 0.5, 0.8333, 0.2593], ["H", 0.6667, 0.6667, 0.2593], ["H", 0.6667, 0.1667, 0.2593], ["H", 0.8333, 0.5, 0.2593], ["H", 0.0, 0.8333, 0.2593], ["H", 1.0, 0.3333, 0.2593], ["N", 0.6744, 0.171, 0.9052], ["Ga", 0.2936, 0.6795, 0.8901], ["O", 0.9256, 0.8489, 0.7613], ["Hf", 0.0016, 0.8964, 0.8015], ["Hf", 0.353, 0.1575, 0.8407], ["Ga", 0.0842, 0.231, 0.8278], ["Ga", 0.4791, 0.4351, 0.7281], ["O", 0.9136, 0.1689, 0.8092], ["O", 0.1501, 0.764, 0.7443], ["O", 0.8625, 0.6859, 0.6427], ["Hf", 0.7052, 0.3496, 0.8807], ["O", 0.2154, 0.3606, 0.8025], ["N", 0.3287, 0.6637, 0.9573], ["O", 0.8578, 0.3451, 0.8623], ["O", 0.514, 0.166, 0.8617], ["Ga", 0.6636, 0.777, 0.7079], ["Ga", 0.5334, 0.8415, 0.6628], ["Hf", 0.5444, 0.0154, 0.8796], ["N", 0.4597, 0.2896, 0.8059], ["O", 0.3246, 0.1581, 0.963], ["Hf", 0.0481, 0.9974, 0.8863], ["N", 0.3955, 0.8639, 0.9038], ["O", 0.3344, 0.2998, 0.8616], ["Ga", 0.485, 0.3257, 0.6618], ["O", 0.0118, 0.1474, 0.8637], ["O", 0.1192, 0.4802, 0.697], ["O", 0.1342, 0.4135, 0.8476], ["O", 0.8395, 0.1564, 0.9617], ["O", 0.627, 0.9509, 0.8502], ["O", 0.2609, 0.566, 0.7428], ["Ga", 0.3444, 0.9868, 0.6618], ["O", 0.3438, 0.724, 0.6891], ["N", 0.7546, 0.6185, 0.7965], ["Ga", 0.777, 0.7903, 0.9338], ["Ga", 0.5329, 0.0015, 0.7206], ["O", 0.4953, 0.3637, 0.9144], ["O", 0.4692, 0.5838, 0.846], ["O", 0.8625, 0.9027, 0.825], ["O", 0.3391, 0.4345, 0.7018], ["N", 0.5116, 0.3166, 0.7015], ["Hf", 0.4439, 0.6892, 0.7628], ["Ga", 0.0242, 0.6817, 0.656], ["Ga", 0.3412, 0.8376, 0.9431], ["O", 0.9968, 0.512, 0.6432], ["Ga", 0.1669, 0.0004, 0.9459], ["N", 0.6584, 0.3298, 0.9606], ["O", 0.8005, 0.4983, 0.9103], ["O", 0.3963, 0.6953, 0.6373], ["Ga", 0.9983, 0.3176, 0.875], ["Hf", 0.5634, 0.2034, 0.7779], ["Ga", 0.823, 0.8219, 0.6575], ["O", 0.6503, 0.8372, 0.7828], ["O", 0.3913, 0.0167, 0.7006], ["O", 0.67, 0.0997, 0.7905], ["O", 0.1175, 0.6054, 0.9075], ["Hf", 0.2906, 0.8659, 0.7763], ["N", 0.334, 0.5389, 0.9063], ["N", 0.5175, 0.0024, 0.6468], ["O", 0.1464, 0.011, 0.7088], ["Hf", 0.5714, 0.5018, 0.819], ["Hf", 0.9868, 0.6541, 0.9294], ["O", 0.6356, 0.179, 0.737], ["O", 0.9923, 0.9914, 0.6474], ["Ga", 0.1983, 0.6659, 0.7146], ["O", 0.1856, 0.8417, 0.6422], ["O", 0.6995, 0.8678, 0.6406], ["O", 0.9879, 0.2928, 0.7525], ["Hf", 0.7312, 0.9801, 0.815], ["O", 0.8777, 0.9666, 0.9134], ["Ga", 0.2977, 0.2665, 0.7844], ["Hf", 0.338, 0.5474, 0.6695], ["Hf", 0.4671, 0.485, 0.8845], ["Ga", 0.6731, 0.183, 0.6575], ["O", 0.7878, 0.2962, 0.6874], ["O", 0.553, 0.681, 0.6771], ["O", 0.6276, 0.4651, 0.8583], ["O", 0.1786, 0.9654, 0.8565], ["O", 0.6453, 0.8045, 0.958], ["O", 0.5914, 0.3774, 0.7554], ["Ga", 0.6611, 0.4794, 0.9407], ["Hf", 0.9729, 0.7605, 0.7239], ["O", 0.1099, 0.7951, 0.8058], ["Hf", 0.6679, 0.1663, 0.9473], ["N", 0.1693, 0.8357, 0.9557], ["O", 0.3192, 0.7087, 0.7951], ["O", 0.6217, 0.6547, 0.9116], ["O", 0.0184, 0.5135, 0.958], ["Ga", 0.3297, 0.1361, 0.7224], ["O", 0.3665, 0.0658, 0.7592], ["N", 0.8185, 0.6623, 0.955], ["O", 0.1743, 0.3249, 0.9585], ["O", 0.0692, 0.7094, 0.6932], ["O", 0.0321, 0.2105, 0.6947], ["N", 0.8581, 0.8456, 0.6978], ["O", 0.6278, 0.9318, 0.6998], ["O", 0.0281, 0.3183, 0.9135], ["Ga", 0.8605, 0.2513, 0.7802], ["O", 0.266, 0.7039, 0.8506], ["O", 0.1561, 0.1015, 0.8076], ["O", 0.3674, 0.9852, 0.815], ["N", 0.5856, 0.6454, 0.7386], ["O", 0.4452, 0.4492, 0.6428], ["O", 0.4949, 0.9938, 0.9619], ["O", 0.4787, 0.4826, 0.9598], ["Ga", 0.721, 0.7249, 0.7697], ["O", 0.636, 0.3191, 0.6419], ["Hf", 0.9843, 0.3384, 0.6692], ["Ga", 0.4769, 0.6425, 0.9394], ["Ga", 0.1644, 0.4973, 0.9356], ["Hf", 0.9927, 0.1485, 0.9372], ["O", 0.4441, 0.8691, 0.75], ["Ga", 0.6957, 0.3553, 0.7158], ["Hf", 0.1576, 0.3572, 0.7291], ["O", 0.0119, 0.0069, 0.964], ["O", 0.3453, 0.1483, 0.6459], ["Hf", 0.3001, 0.5565, 0.8239], ["O", 0.8359, 0.196, 0.6408], ["O", 0.0066, 0.8165, 0.9051], ["O", 0.1615, 0.3879, 0.6442], ["Ga", 0.0176, 0.0376, 0.6891], ["Ga", 0.7816, 0.5108, 0.7682], ["N", 0.836, 0.552, 0.7293], ["Ga", 0.2277, 0.84, 0.8386], ["Ga", 0.3344, 0.2986, 0.9395], ["O", 0.4514, 0.5599, 0.7929], ["N", 0.2927, 0.2791, 0.7448], ["O", 0.7823, 0.3623, 0.7864], ["N", 0.1707, 0.1309, 0.9168]]}, "structure_after_r2scan": {"lattice_angstrom": [[9.567, 5.524, 0.0], [-9.567, 5.524, 0.0], [0.0, 0.0, 46.474]], "sites_fractional": [["Ga", 0.0017, 0.5003, 0.6032], ["Ga", 0.1731, 0.839, 0.6021], ["Ga", 0.0043, 0.0056, 0.6069], ["Ga", 0.1702, 0.3429, 0.6056], ["Ga", 0.3407, 0.6734, 0.6006], ["Ga", 0.336, 0.1668, 0.6055], ["Ga", 0.4945, 0.4973, 0.6046], ["Ga", 0.6695, 0.8378, 0.6019], ["Ga", 0.5057, 0.0014, 0.6047], ["Ga", 0.6647, 0.3351, 0.6025], ["Ga", 0.8367, 0.6682, 0.6024], ["Ga", 0.8359, 0.1685, 0.6016], ["N", 0.1683, 0.6687, 0.5896], ["N", 0.3397, 0.0042, 0.59], ["N", 0.17, 0.1722, 0.5928], ["N", 0.3339, 0.5018, 0.589], ["N", 0.5072, 0.8416, 0.5879], ["N", 0.4979, 0.3335, 0.5897], ["N", 0.666, 0.665, 0.591], ["N", 0.8409, 0.0041, 0.5895], ["N", 0.6681, 0.1693, 0.5895], ["N", 0.8344, 0.5009, 0.5898], ["N", 0.0041, 0.8393, 0.5903], ["N", 0.0033, 0.3364, 0.5895], ["Ga", 0.1666, 0.6667, 0.5476], ["Ga", 0.3351, 0.0013, 0.548], ["Ga", 0.1669, 0.1675, 0.5493], ["Ga", 0.3331, 0.4992, 0.5477], ["Ga", 0.5013, 0.8354, 0.5469], ["Ga", 0.4991, 0.3332, 0.548], ["Ga", 0.6657, 0.6657, 0.5482], ["Ga", 0.8353, 0.0008, 0.5478], ["Ga", 0.6662, 0.1664, 0.5478], ["Ga", 0.8334, 0.4998, 0.5477], ["Ga", 0.0007, 0.8352, 0.5481], ["Ga", 0.0012, 0.334, 0.5478], ["N", 0.0, 0.5, 0.5341], ["N", 0.1667, 0.8333, 0.5341], ["N", 0.0, 0.0, 0.5341], ["N", 0.1667, 0.3333, 0.5341], ["N", 0.3333, 0.6667, 0.5341], ["N", 0.3333, 0.1667, 0.5341], ["N", 0.5, 0.5, 0.5341], ["N", 0.6667, 0.8333, 0.5341], ["N", 0.5, 0.0, 0.5341], ["N", 0.6667, 0.3333, 0.5341], ["N", 0.8333, 0.6667, 0.5341], ["N", 0.8333, 0.1667, 0.5341], ["Ga", 0.0, 0.5, 0.492], ["Ga", 0.1667, 0.8333, 0.492], ["Ga", 0.0, 0.0, 0.492], ["Ga", 0.1667, 0.3333, 0.492], ["Ga", 0.3333, 0.6667, 0.492], ["Ga", 0.3333, 0.1667, 0.492], ["Ga", 0.5, 0.5, 0.492], ["Ga", 0.6667, 0.8333, 0.492], ["Ga", 0.5, 0.0, 0.492], ["Ga", 0.6667, 0.3333, 0.492], ["Ga", 0.8333, 0.6667, 0.492], ["Ga", 0.8333, 0.1667, 0.492], ["N", 0.1667, 0.6667, 0.4782], ["N", 0.3333, 1.0, 0.4782], ["N", 0.1667, 0.1667, 0.4782], ["N", 0.3333, 0.5, 0.4782], ["N", 0.5, 0.8333, 0.4782], ["N", 0.5, 0.3333, 0.4782], ["N", 0.6667, 0.6667, 0.4782], ["N", 0.8333, 1.0, 0.4782], ["N", 0.6667, 0.1667, 0.4782], ["N", 0.8333, 0.5, 0.4782], ["N", 0.0, 0.8333, 0.4782], ["N", 1.0, 0.3333, 0.4782], ["Ga", 0.1667, 0.6667, 0.4361], ["Ga", 0.3333, 1.0, 0.4361], ["Ga", 0.1667, 0.1667, 0.4361], ["Ga", 0.3333, 0.5, 0.4361], ["Ga", 0.5, 0.8333, 0.4361], ["Ga", 0.5, 0.3333, 0.4361], ["Ga", 0.6667, 0.6667, 0.4361], ["Ga", 0.8333, 1.0, 0.4361], ["Ga", 0.6667, 0.1667, 0.4361], ["Ga", 0.8333, 0.5, 0.4361], ["Ga", 0.0, 0.8333, 0.4361], ["Ga", 1.0, 0.3333, 0.4361], ["N", 0.0, 0.5, 0.4223], ["N", 0.1667, 0.8333, 0.4223], ["N", 0.0, 0.0, 0.4223], ["N", 0.1667, 0.3333, 0.4223], ["N", 0.3333, 0.6667, 0.4223], ["N", 0.3333, 0.1667, 0.4223], ["N", 0.5, 0.5, 0.4223], ["N", 0.6667, 0.8333, 0.4223], ["N", 0.5, 0.0, 0.4223], ["N", 0.6667, 0.3333, 0.4223], ["N", 0.8333, 0.6667, 0.4223], ["N", 0.8333, 0.1667, 0.4223], ["Ga", 0.0, 0.5, 0.3802], ["Ga", 0.1667, 0.8333, 0.3802], ["Ga", 0.0, 0.0, 0.3802], ["Ga", 0.1667, 0.3333, 0.3802], ["Ga", 0.3333, 0.6667, 0.3802], ["Ga", 0.3333, 0.1667, 0.3802], ["Ga", 0.5, 0.5, 0.3802], ["Ga", 0.6667, 0.8333, 0.3802], ["Ga", 0.5, 0.0, 0.3802], ["Ga", 0.6667, 0.3333, 0.3802], ["Ga", 0.8333, 0.6667, 0.3802], ["Ga", 0.8333, 0.1667, 0.3802], ["N", 0.1667, 0.6667, 0.3664], ["N", 0.3333, 1.0, 0.3664], ["N", 0.1667, 0.1667, 0.3664], ["N", 0.3333, 0.5, 0.3664], ["N", 0.5, 0.8333, 0.3664], ["N", 0.5, 0.3333, 0.3664], ["N", 0.6667, 0.6667, 0.3664], ["N", 0.8333, 1.0, 0.3664], ["N", 0.6667, 0.1667, 0.3664], ["N", 0.8333, 0.5, 0.3664], ["N", 0.0, 0.8333, 0.3664], ["N", 1.0, 0.3333, 0.3664], ["H", 0.3333, 1.0, 0.3445], ["H", 0.1667, 0.1667, 0.3445], ["H", 0.3333, 0.5, 0.3445], ["H", 0.5, 0.8333, 0.3445], ["H", 0.6667, 0.6667, 0.3445], ["H", 0.6667, 0.1667, 0.3445], ["H", 0.8333, 0.5, 0.3445], ["H", 0.0, 0.8333, 0.3445], ["H", 1.0, 0.3333, 0.3445], ["Ga", 0.9981, 0.4993, 0.998], ["Ga", 0.1621, 0.8276, 0.998], ["Ga", 0.9982, 0.9962, 0.0035], ["Ga", 0.1672, 0.3305, 0.9998], ["Ga", 0.3281, 0.6627, 0.9985], ["Ga", 0.3334, 0.1646, 0.0026], ["Ga", 0.4948, 0.4958, 0.0006], ["Ga", 0.6601, 0.8266, 0.9985], ["Ga", 0.4935, 0.9936, 0.0025], ["Ga", 0.665, 0.3352, 0.0002], ["Ga", 0.8288, 0.6651, 0.9967], ["Ga", 0.8343, 0.1627, 0.0026], ["N", 0.1639, 0.6645, 0.0134], ["N", 0.3276, 0.9945, 0.0145], ["N", 0.1655, 0.1662, 0.0151], ["N", 0.3296, 0.4977, 0.0137], ["N", 0.4967, 0.8279, 0.0138], ["N", 0.4979, 0.3326, 0.0149], ["N", 0.663, 0.6627, 0.0132], ["N", 0.8273, 0.9924, 0.0142], ["N", 0.6652, 0.1637, 0.0136], ["N", 0.834, 0.5017, 0.0131], ["N", 0.9966, 0.8272, 0.0135], ["N", 0.0006, 0.3329, 0.0131], ["Ga", 0.1665, 0.6667, 0.0551], ["Ga", 0.3316, 0.9984, 0.0562], ["Ga", 0.1669, 0.1676, 0.0566], ["Ga", 0.333, 0.5002, 0.0556], ["Ga", 0.4997, 0.8317, 0.0556], ["Ga", 0.5002, 0.334, 0.0563], ["Ga", 0.6671, 0.6663, 0.0552], ["Ga", 0.8316, 0.998, 0.0562], ["Ga", 0.6663, 0.1668, 0.0559], ["Ga", 0.8344, 0.5014, 0.055], ["Ga", 0.9995, 0.8308, 0.0554], ["Ga", 0.0012, 0.3348, 0.0555], ["N", 0.0, 0.5, 0.0697], ["N", 0.1667, 0.8333, 0.0697], ["N", 0.0, 0.0, 0.0697], ["N", 0.1667, 0.3333, 0.0697], ["N", 0.3333, 0.6667, 0.0697], ["N", 0.3333, 0.1667, 0.0697], ["N", 0.5, 0.5, 0.0697], ["N", 0.6667, 0.8333, 0.0697], ["N", 0.5, 0.0, 0.0697], ["N", 0.6667, 0.3333, 0.0697], ["N", 0.8333, 0.6667, 0.0697], ["N", 0.8333, 0.1667, 0.0697], ["Ga", 0.0, 0.5, 0.1118], ["Ga", 0.1667, 0.8333, 0.1118], ["Ga", 0.0, 0.0, 0.1118], ["Ga", 0.1667, 0.3333, 0.1118], ["Ga", 0.3333, 0.6667, 0.1118], ["Ga", 0.3333, 0.1667, 0.1118], ["Ga", 0.5, 0.5, 0.1118], ["Ga", 0.6667, 0.8333, 0.1118], ["Ga", 0.5, 0.0, 0.1118], ["Ga", 0.6667, 0.3333, 0.1118], ["Ga", 0.8333, 0.6667, 0.1118], ["Ga", 0.8333, 0.1667, 0.1118], ["N", 0.1667, 0.6667, 0.1255], ["N", 0.3333, 1.0, 0.1255], ["N", 0.1667, 0.1667, 0.1255], ["N", 0.3333, 0.5, 0.1255], ["N", 0.5, 0.8333, 0.1255], ["N", 0.5, 0.3333, 0.1255], ["N", 0.6667, 0.6667, 0.1255], ["N", 0.8333, 1.0, 0.1255], ["N", 0.6667, 0.1667, 0.1255], ["N", 0.8333, 0.5, 0.1255], ["N", 0.0, 0.8333, 0.1255], ["N", 1.0, 0.3333, 0.1255], ["Ga", 0.1667, 0.6667, 0.1677], ["Ga", 0.3333, 1.0, 0.1677], ["Ga", 0.1667, 0.1667, 0.1677], ["Ga", 0.3333, 0.5, 0.1677], ["Ga", 0.5, 0.8333, 0.1677], ["Ga", 0.5, 0.3333, 0.1677], ["Ga", 0.6667, 0.6667, 0.1677], ["Ga", 0.8333, 1.0, 0.1677], ["Ga", 0.6667, 0.1667, 0.1677], ["Ga", 0.8333, 0.5, 0.1677], ["Ga", 0.0, 0.8333, 0.1677], ["Ga", 1.0, 0.3333, 0.1677], ["N", 0.0, 0.5, 0.1814], ["N", 0.1667, 0.8333, 0.1814], ["N", 0.0, 0.0, 0.1814], ["N", 0.1667, 0.3333, 0.1814], ["N", 0.3333, 0.6667, 0.1814], ["N", 0.3333, 0.1667, 0.1814], ["N", 0.5, 0.5, 0.1814], ["N", 0.6667, 0.8333, 0.1814], ["N", 0.5, 0.0, 0.1814], ["N", 0.6667, 0.3333, 0.1814], ["N", 0.8333, 0.6667, 0.1814], ["N", 0.8333, 0.1667, 0.1814], ["Ga", 0.0, 0.5, 0.2235], ["Ga", 0.1667, 0.8333, 0.2235], ["Ga", 0.0, 0.0, 0.2235], ["Ga", 0.1667, 0.3333, 0.2235], ["Ga", 0.3333, 0.6667, 0.2235], ["Ga", 0.3333, 0.1667, 0.2235], ["Ga", 0.5, 0.5, 0.2235], ["Ga", 0.6667, 0.8333, 0.2235], ["Ga", 0.5, 0.0, 0.2235], ["Ga", 0.6667, 0.3333, 0.2235], ["Ga", 0.8333, 0.6667, 0.2235], ["Ga", 0.8333, 0.1667, 0.2235], ["N", 0.1667, 0.6667, 0.2373], ["N", 0.3333, 1.0, 0.2373], ["N", 0.1667, 0.1667, 0.2373], ["N", 0.3333, 0.5, 0.2373], ["N", 0.5, 0.8333, 0.2373], ["N", 0.5, 0.3333, 0.2373], ["N", 0.6667, 0.6667, 0.2373], ["N", 0.8333, 1.0, 0.2373], ["N", 0.6667, 0.1667, 0.2373], ["N", 0.8333, 0.5, 0.2373], ["N", 0.0, 0.8333, 0.2373], ["N", 1.0, 0.3333, 0.2373], ["H", 0.3333, 1.0, 0.2593], ["H", 0.1667, 0.1667, 0.2593], ["H", 0.3333, 0.5, 0.2593], ["H", 0.5, 0.8333, 0.2593], ["H", 0.6667, 0.6667, 0.2593], ["H", 0.6667, 0.1667, 0.2593], ["H", 0.8333, 0.5, 0.2593], ["H", 0.0, 0.8333, 0.2593], ["H", 1.0, 0.3333, 0.2593], ["N", 0.669, 0.1676, 0.9052], ["Ga", 0.2903, 0.6762, 0.8901], ["O", 0.9219, 0.8439, 0.7615], ["Hf", 0.9959, 0.8901, 0.8018], ["Hf", 0.3478, 0.1511, 0.8408], ["Ga", 0.0814, 0.2276, 0.8283], ["Ga", 0.4758, 0.4319, 0.7283], ["O", 0.9105, 0.164, 0.8097], ["O", 0.1462, 0.7583, 0.7447], ["O", 0.8625, 0.685, 0.6428], ["Hf", 0.6997, 0.3455, 0.8805], ["O", 0.2145, 0.3558, 0.8032], ["N", 0.3248, 0.6611, 0.9575], ["O", 0.8531, 0.3425, 0.8623], ["O", 0.5092, 0.1622, 0.862], ["Ga", 0.6607, 0.7727, 0.7081], ["Ga", 0.5292, 0.8377, 0.6632], ["Hf", 0.5411, 0.0116, 0.8795], ["N", 0.4567, 0.2845, 0.8062], ["O", 0.3195, 0.1551, 0.9632], ["Hf", 0.0411, 0.9917, 0.8859], ["N", 0.3929, 0.8612, 0.904], ["O", 0.3293, 0.2933, 0.8617], ["Ga", 0.4833, 0.3227, 0.6621], ["O", 0.0079, 0.1448, 0.8644], ["O", 0.1117, 0.4751, 0.6978], ["O", 0.1297, 0.4103, 0.8475], ["O", 0.8352, 0.1521, 0.9618], ["O", 0.6256, 0.9465, 0.8507], ["O", 0.2574, 0.5609, 0.7432], ["Ga", 0.3433, 0.9847, 0.662], ["O", 0.3407, 0.7184, 0.6896], ["N", 0.7495, 0.6144, 0.7968], ["Ga", 0.7718, 0.7856, 0.9338], ["Ga", 0.5299, 0.9976, 0.7207], ["O", 0.4886, 0.3585, 0.9144], ["O", 0.4623, 0.5786, 0.8464], ["O", 0.861, 0.8998, 0.826], ["O", 0.3349, 0.4304, 0.7019], ["N", 0.5092, 0.314, 0.7016], ["Hf", 0.4411, 0.6863, 0.7629], ["Ga", 0.0234, 0.6797, 0.6563], ["Ga", 0.336, 0.834, 0.9431], ["O", 0.9963, 0.5101, 0.6434], ["Ga", 0.1615, 0.997, 0.946], ["N", 0.6562, 0.3271, 0.9605], ["O", 0.7945, 0.4935, 0.9103], ["O", 0.3925, 0.693, 0.6376], ["Ga", 0.9941, 0.3155, 0.8749], ["Hf", 0.5612, 0.1995, 0.778], ["Ga", 0.8212, 0.8201, 0.6576], ["O", 0.6474, 0.8338, 0.7831], ["O", 0.3896, 0.0143, 0.7007], ["O", 0.6653, 0.095, 0.7913], ["O", 0.1146, 0.6038, 0.9077], ["Hf", 0.2875, 0.8624, 0.7764], ["N", 0.3284, 0.5347, 0.9068], ["N", 0.5157, 0.9997, 0.647], ["O", 0.1447, 0.0095, 0.7091], ["Hf", 0.5656, 0.4972, 0.8191], ["Hf", 0.9812, 0.65, 0.929], ["O", 0.633, 0.1743, 0.7371], ["O", 0.9898, 0.9898, 0.6474], ["Ga", 0.1944, 0.6608, 0.715], ["O", 0.1845, 0.8399, 0.6424], ["O", 0.696, 0.8642, 0.6408], ["O", 0.9868, 0.2849, 0.7535], ["Hf", 0.7286, 0.9757, 0.8154], ["O", 0.8715, 0.9624, 0.9135], ["Ga", 0.294, 0.2599, 0.7846], ["Hf", 0.3373, 0.5432, 0.6696], ["Hf", 0.4608, 0.4799, 0.8844], ["Ga", 0.6713, 0.18, 0.6577], ["O", 0.7853, 0.2921, 0.6877], ["O", 0.5502, 0.6767, 0.6773], ["O", 0.6229, 0.4626, 0.8585], ["O", 0.1718, 0.9586, 0.8568], ["O", 0.6415, 0.801, 0.9584], ["O", 0.5887, 0.3725, 0.7554], ["Ga", 0.6553, 0.4757, 0.9407], ["Hf", 0.9685, 0.754, 0.7244], ["O", 0.1039, 0.7891, 0.8059], ["Hf", 0.6636, 0.1622, 0.9472], ["N", 0.1645, 0.8326, 0.9558], ["O", 0.3162, 0.706, 0.795], ["O", 0.6167, 0.6494, 0.912], ["O", 0.0144, 0.511, 0.9583], ["Ga", 0.3274, 0.1341, 0.7227], ["O", 0.3634, 0.0625, 0.7595], ["N", 0.814, 0.6588, 0.9553], ["O", 0.1696, 0.3214, 0.9584], ["O", 0.0673, 0.7078, 0.6934], ["O", 0.0293, 0.2067, 0.695], ["N", 0.8557, 0.8419, 0.6978], ["O", 0.6241, 0.9266, 0.6999], ["O", 0.0228, 0.3153, 0.9136], ["Ga", 0.856, 0.2444, 0.7805], ["O", 0.2613, 0.6993, 0.8507], ["O", 0.1516, 0.0948, 0.8077], ["O", 0.3618, 0.979, 0.8156], ["N", 0.5825, 0.6415, 0.7388], ["O", 0.4445, 0.447, 0.6429], ["O", 0.4906, 0.9907, 0.9621], ["O", 0.4746, 0.4794, 0.96], ["Ga", 0.7173, 0.7209, 0.7698], ["O", 0.6345, 0.3166, 0.6421], ["Hf", 0.9815, 0.334, 0.6698], ["Ga", 0.4714, 0.6378, 0.9394], ["Ga", 0.1604, 0.4943, 0.9356], ["Hf", 0.9866, 0.1449, 0.9368], ["O", 0.4412, 0.866, 0.7501], ["Ga", 0.6929, 0.3514, 0.7161], ["Hf", 0.1543, 0.3518, 0.7296], ["O", 0.008, 0.006, 0.9642], ["O", 0.3441, 0.1458, 0.6459], ["Hf", 0.2955, 0.5526, 0.8237], ["O", 0.8338, 0.1938, 0.6409], ["O", 0.9983, 0.8103, 0.905], ["O", 0.1591, 0.3836, 0.6444], ["Ga", 0.0153, 0.0337, 0.6895], ["Ga", 0.7767, 0.5063, 0.7685], ["N", 0.8328, 0.5479, 0.7295], ["Ga", 0.2205, 0.8332, 0.8386], ["Ga", 0.327, 0.292, 0.9388], ["O", 0.4479, 0.5573, 0.7931], ["N", 0.291, 0.2759, 0.7451], ["O", 0.7808, 0.358, 0.7861], ["N", 0.165, 0.1251, 0.9166]]}, "definitions": "The barrier for holes is the channel's valence edge less the insulator's, and that for electrons is the insulator's conduction edge less the channel's. By our own rule, the glass's valence edge passes over one filled level for every 20 anions, which in oxides usually puts it 0.2 to 0.7 eV under the highest, and with nitrogen can put it further. Its conduction edge passes over up to as many empty levels that are spread over fewer than ten atoms.", "run_times": ["r²SCAN and HSE06 on the channel's crystal (4 atoms): 11 s on 16 vCPUs (Intel Xeon).", "melt, quench and vibrations of the glass with PET-MAD, 6 runs (115 atoms): 1,397 to 2,280 s each on 4 vCPUs (AMD EPYC, Intel Xeon).", "r²SCAN relaxation of the glass in the DFT code, 6 runs (115 atoms): 350 to 626 s each on 16 vCPUs (Intel Xeon).", "levels of the glass in the DFT code, once with HSE06 and twice with dielectric-dependent PBE0, 6 runs (115 atoms): 727 to 950 s each on 16 vCPUs (Intel Xeon).", "melt and quench of the insulator on the channel with PET-MAD, 10 runs (296 atoms): 914 to 2,823 s each on 16 vCPUs (AMD EPYC, Intel Xeon).", "r²SCAN relaxation of the stack in the DFT code, 10 runs (386 atoms): 538 to 1,418 s each on 16 vCPUs (Intel Xeon)."]}